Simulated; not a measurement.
{"material": "amorphous Al₆₉Hf₃₁ oxide", "family": "amorphous high-κ oxides", "design": {"base": "Al", "second": "Hf", "second_percent": 31, "third": null, "third_percent": 0, "fourth": null, "fourth_percent": 0, "nitrogen": 0}, "nominal_atomic_percent": {"Al": 25.99, "Hf": 11.68, "O": 62.34}, "method": "One cell of this glass, which learned potentials quenched from the melt and DFT then relaxed. One cell's values scatter about the glass's. Springs kept the hot anions from pairing. So fast a quench leaves more disorder than a real glass has, and the composition may really crystallise or unmix. VASP then calculated the cells in r²SCAN+rVV10 at one k-point, without spin. A cell counts as relaxed if no force is over 0.15 eV/Å. A learned potential proposes how the ions follow a strain or a field, and directions in which it slides are pinned. That can leave one cell's modulus a fifth too high. The moduli are Voigt's averages, an upper bound. Neighbours are counted within 1.32 times the cation's usual distance to its three nearest anions, and their means are over the cations. The mean bond length averages each kind of bond's median. The formation energy is from the elements' crystals and molecules, whose runs had their own cutoff and k-meshes, with no correction. The electrons' responses are plain r²SCAN's. The spectrum is of independent electrons on a finer mesh, with the empty bands raised by HSE06's shift. Tauc's line is fitted where α is 30,000 to 200,000 per cm, and no gap is given where it ends well below the cells' lowest transitions. The index is at 633 nm, from ε∞ in a finite field, with that spectrum's dispersion.", "check_against_measurements": {"summary": "Against measurements on dense films and bulk glasses of oxides and oxynitrides, this method's mean error, and its root-mean-square error in a change, were: density 1% low and 5% (45 cases); Young's modulus 18% low and 21% (29 cases); index 1% high and 3% (34 cases); dielectric constant κ 3% low and 37% (76 cases); Tauc gap 13% low and 23% (31 cases, and 1 with no value). Over amorphous materials of all sorts, they were 1% high and 2% for 50 bond lengths, and 1% high and 13% for 53 coordination numbers. No formation energy or thermal conductivity was compared.", "properties": {"density": {"bar": "met", "least_change_taken_as_resolved": "12%"}, "Young's modulus": {"bar": "missed, with an error in a change of 21% (23% among films), against a bar of 11% and 64% for predicting no change", "least_change_taken_as_resolved": "26%"}, "refractive index": {"bar": "missed, with an error in a change of 4.1% among films, against a bar of 3.5% and 19% for predicting no change", "least_change_taken_as_resolved": "7%"}, "dielectric constant κ": {"bar": "missed, with an error in a change of 37% (45% among films), against a bar of 15% and 90% for predicting no change", "least_change_taken_as_resolved": "57%"}, "Tauc gap": {"bar": "missed, with an error in a change of 23%, against a bar of 9% and 39% for predicting no change", "least_change_taken_as_resolved": "26%"}, "mean bond length": {"bar": "missed, with an error in a change of 2.7% among films, against a bar of 2% and 22% for predicting no change", "least_change_taken_as_resolved": "4%"}, "mean coordination number": {"bar": "missed, with an error in a change of 13% (15% among films), against a bar of 10% and 69% for predicting no change", "least_change_taken_as_resolved": "17%"}}}, "atoms_in_the_cell": {"Al": 26, "Hf": 12, "O": 63}, "density_g_per_cm3": 5.482, "youngs_modulus_gpa": 139.579, "mean_coordination": 5.053, "mean_bond_length_angstrom": 1.914, "formation_energy_ev_per_atom": -3.37, "static_dielectric_constant": 11.659, "refractive_index": 1.82, "tauc_gap_ev": 5.882, "bulk_modulus_gpa": 115.251, "shear_modulus_gpa": 53.761, "electronic_dielectric_constant": 3.243, "hse06_gap_between_levels_at_gamma_ev": 5.583, "failures": [], "structure_from_the_learned_potential": {"cubic_cell_side_angstrom": 10.54, "positions_angstrom": {"Al": [[6.771, 9.484, 8.686], [1.06, 0.779, 8.973], [2.911, 7.222, 4.376], [8.283, 1.805, 1.524], [2.179, 1.431, 2.952], [3.719, 9.496, 2.857], [3.332, 4.229, 2.657], [8.681, 2.732, 4.327], [0.357, 6.588, 0.426], [6.949, 6.805, 7.604], [1.438, 5.035, 8.218], [9.629, 7.102, 3.117], [6.594, 7.051, 0.132], [0.193, 1.491, 6.274], [5.263, 1.649, 2.17], [10.134, 3.371, 10.1], [7.65, 0.531, 5.988], [3.682, 7.552, 7.471], [3.35, 7.034, 1.324], [9.435, 6.231, 8.449], [5.832, 3.9, 0.61], [8.387, 4.615, 1.753], [1.592, 9.635, 0.784], [4.037, 0.019, 9.069], [3.076, 2.73, 7.414], [8.664, 1.165, 8.858]], "Hf": [[9.277, 9.229, 0.096], [2.609, 10.065, 5.928], [5.627, 3.388, 4.959], [7.417, 5.864, 4.657], [5.677, 8.993, 5.384], [10.425, 7.574, 6.019], [7.086, 3.591, 8.036], [10.219, 10.43, 3.623], [3.051, 2.524, 10.473], [4.028, 5.576, 9.507], [0.805, 4.645, 5.248], [7.135, 9.282, 2.616]], "O": [[5.049, 6.488, 7.978], [9.788, 5.95, 1.764], [1.714, 3.822, 6.879], [7.04, 3.096, 1.589], [6.622, 9.813, 6.949], [8.681, 3.032, 9.128], [7.342, 9.846, 4.57], [7.493, 1.61, 7.512], [7.134, 4.356, 6.166], [4.811, 6.965, 0.284], [2.566, 6.438, 8.231], [8.227, 4.251, 3.537], [0.139, 5.004, 9.561], [10.056, 2.996, 5.448], [3.09, 8.78, 1.382], [2.811, 3.993, 9.018], [9.711, 6.009, 4.635], [1.919, 1.171, 7.133], [4.927, 2.196, 0.558], [7.852, 5.438, 8.395], [3.883, 1.736, 8.633], [4.436, 0.018, 5.366], [9.455, 0.447, 5.53], [4.117, 4.519, 0.949], [8.435, 9.906, 8.878], [2.655, 0.347, 10.211], [1.064, 9.004, 6.605], [0.439, 8.23, 1.24], [5.632, 4.165, 9.361], [5.555, 10.143, 9.663], [2.36, 2.805, 1.855], [7.04, 5.447, 0.806], [2.533, 8.956, 4.04], [0.509, 9.909, 9.885], [9.454, 3.353, 1.138], [3.918, 7.786, 5.749], [6.851, 7.761, 9.052], [3.798, 0.667, 2.662], [6.698, 0.637, 2.125], [1.147, 0.218, 2.152], [1.412, 0.949, 4.6], [9.195, 1.61, 3.079], [3.538, 9.321, 7.826], [9.717, 7.324, 9.796], [7.429, 8.396, 0.832], [4.46, 3.214, 6.466], [7.164, 1.995, 4.936], [2.157, 6.274, 0.295], [7.848, 7.3, 3.283], [3.289, 6.261, 2.918], [4.652, 2.997, 3.225], [6.569, 7.202, 5.926], [2.146, 4.074, 4.006], [0.137, 5.786, 7.198], [1.6, 6.53, 5.246], [1.002, 2.322, 9.879], [9.071, 9.72, 2.147], [5.653, 5.213, 4.172], [10.224, 8.451, 4.146], [5.241, 8.729, 3.279], [8.786, 7.411, 7.166], [10.196, 1.205, 7.955], [8.819, 0.894, 0.129]]}}, "structure_relaxed_by_dft": {"cubic_cell_side_angstrom": 10.527, "positions_angstrom": {"Al": [[6.767, 9.472, 8.668], [1.067, 0.771, 8.943], [2.901, 7.215, 4.378], [8.276, 1.799, 1.519], [2.178, 1.44, 2.962], [3.71, 9.488, 2.849], [3.327, 4.227, 2.655], [8.663, 2.733, 4.321], [0.356, 6.568, 0.412], [6.915, 6.775, 7.591], [1.431, 5.023, 8.205], [9.633, 7.108, 3.088], [6.584, 7.041, 0.121], [0.195, 1.493, 6.262], [5.263, 1.647, 2.18], [10.123, 3.36, 10.091], [7.633, 0.528, 5.971], [3.667, 7.544, 7.473], [3.352, 7.018, 1.324], [9.415, 6.217, 8.426], [5.816, 3.893, 0.613], [8.365, 4.603, 1.745], [1.595, 9.625, 0.789], [4.043, 0.018, 9.076], [3.078, 2.732, 7.412], [8.653, 1.159, 8.842]], "Hf": [[9.271, 9.222, 0.094], [2.611, 10.047, 5.927], [5.629, 3.409, 4.957], [7.434, 5.877, 4.661], [5.668, 8.979, 5.369], [10.413, 7.571, 6.005], [7.07, 3.58, 8.027], [10.209, 10.425, 3.621], [3.046, 2.511, 10.463], [4.012, 5.564, 9.496], [0.796, 4.641, 5.241], [7.129, 9.269, 2.605]], "O": [[5.032, 6.469, 7.956], [9.761, 5.938, 1.745], [1.71, 3.81, 6.865], [7.039, 3.096, 1.575], [6.609, 9.802, 6.934], [8.665, 3.022, 9.124], [7.337, 9.836, 4.557], [7.477, 1.604, 7.499], [7.152, 4.353, 6.156], [4.804, 6.964, 0.275], [2.55, 6.427, 8.223], [8.207, 4.249, 3.532], [0.137, 4.992, 9.545], [10.034, 2.996, 5.441], [3.084, 8.763, 1.38], [2.802, 3.984, 9.005], [9.712, 5.999, 4.614], [1.919, 1.171, 7.129], [4.92, 2.192, 0.569], [7.833, 5.419, 8.4], [3.871, 1.726, 8.626], [4.432, 0.027, 5.376], [9.443, 0.444, 5.527], [4.103, 4.521, 0.95], [8.435, 9.883, 8.853], [2.668, 0.344, 10.227], [1.071, 8.989, 6.622], [0.435, 8.21, 1.245], [5.611, 4.155, 9.353], [5.573, 10.15, 9.661], [2.353, 2.803, 1.854], [7.019, 5.446, 0.808], [2.529, 8.949, 4.034], [0.521, 9.895, 9.871], [9.447, 3.34, 1.142], [3.891, 7.803, 5.752], [6.832, 7.75, 9.029], [3.797, 0.675, 2.678], [6.706, 0.648, 2.127], [1.155, 0.217, 2.157], [1.409, 0.954, 4.607], [9.181, 1.607, 3.078], [3.541, 9.308, 7.841], [9.718, 7.318, 9.76], [7.428, 8.384, 0.818], [4.472, 3.235, 6.481], [7.144, 1.993, 4.921], [2.153, 6.261, 0.297], [7.853, 7.313, 3.281], [3.287, 6.252, 2.921], [4.66, 3.01, 3.219], [6.531, 7.192, 5.918], [2.147, 4.063, 4.005], [0.13, 5.769, 7.181], [1.597, 6.525, 5.254], [1.0, 2.308, 9.865], [9.067, 9.709, 2.143], [5.665, 5.229, 4.166], [10.216, 8.443, 4.14], [5.233, 8.722, 3.27], [8.751, 7.368, 7.122], [10.182, 1.202, 7.941], [8.803, 0.878, 0.124]]}}, "run_times": ["melt and quench on the learned potential PET-MAD-S 1.6 (with VASP's single points, to correct its pressure), 6 runs (98 to 101 atoms): 2,748 to 7,557 s each on 4 vCPUs (AMD EPYC, Intel Xeon).", "r²SCAN+rVV10 relaxation in VASP, 6 runs (98 to 101 atoms): 226 to 454 s each on 16 vCPUs (AMD EPYC, Intel Xeon).", "r²SCAN response to a field in VASP, 4 runs (98 to 101 atoms): 1,111 to 1,582 s each on 16 vCPUs (AMD EPYC).", "r²SCAN+rVV10 force constants in VASP, 4 runs (98 to 101 atoms): 453 to 739 s each on 16 vCPUs (AMD EPYC, Intel Xeon).", "r²SCAN+rVV10 elastic constants in VASP, 6 runs (98 to 101 atoms): 633 to 1,198 s each on 16 vCPUs (AMD EPYC, Intel Xeon).", "HSE06 levels in VASP, 4 runs (98 to 101 atoms): 102 to 175 s each on 16 vCPUs (AMD EPYC, Intel Xeon).", "r²SCAN optical spectrum in VASP, 4 runs (98 to 101 atoms): 347 to 877 s each on 16 vCPUs (AMD EPYC)."]}